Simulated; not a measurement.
{"material": "amorphous Si₅₈Ge₃₀Zr₁₂ oxide", "nominal_atomic_percent": {"Ge": 10.0, "O": 66.67, "Si": 19.33, "Zr": 4.0}, "how_its_cells_were_made": "The learned potential PET-MAD-S 1.6 cooled 6 melts of about 100 atoms (starting temperature 3900 to 4300 K) at 86 to 94 K/ps, with its pressure corrected to DFT's, to 45% of their starting temperature, and then to 300 K in a few ps. VASP, in r²SCAN+rVV10 without spin, then relaxed each glass's atoms and volume at 0 K. Springs kept the hot anions from pairing. So fast a quench leaves more disorder than a real glass has, and the composition may really crystallise or unmix.", "cell": "Number 3 of 6. One cell's values scatter about the glass's.", "atoms_in_the_cell": {"Ge": 10, "O": 68, "Si": 20, "Zr": 4}, "structure": {"method": "A learned potential's quench, last relaxed in r²SCAN+rVV10 by our DFT code.", "cubic_cell_side_angstrom": 11.314, "positions_angstrom": {"Ge": [[10.98, 9.37, 3.96], [8.75, 2.13, 3.34], [2.67, 6.16, 6.7], [4.14, 8.32, 4.89], [1.46, 5.02, 1.32], [8.67, 9.3, 10.51], [4.02, 1.53, 10.8], [6.66, 8.28, 1.43], [3.4, 8.62, 1.95], [2.52, 2.46, 8.64]], "O": [[10.65, 3.7, 7.13], [2.67, 4.88, 2.57], [11.16, 10.63, 8.0], [5.42, 0.75, 3.89], [8.66, 8.5, 8.93], [3.91, 5.01, 6.4], [5.2, 5.38, 3.27], [3.38, 7.72, 6.31], [7.02, 10.06, 4.58], [4.5, 2.92, 2.83], [3.07, 0.94, 9.42], [1.25, 5.78, 5.77], [7.23, 0.86, 8.7], [6.2, 0.46, 6.33], [7.11, 2.72, 3.31], [8.21, 2.72, 6.89], [7.95, 5.27, 7.19], [4.66, 4.5, 0.83], [1.5, 3.96, 8.69], [4.59, 5.77, 9.9], [9.3, 9.13, 3.5], [9.89, 6.09, 5.56], [8.04, 7.76, 6.47], [0.76, 1.72, 8.61], [7.45, 5.76, 4.7], [3.67, 8.86, 9.92], [0.86, 1.57, 2.71], [6.26, 7.36, 8.41], [5.7, 1.21, 10.87], [7.23, 9.8, 2.03], [10.01, 10.44, 10.47], [0.65, 9.98, 2.7], [8.7, 0.38, 3.38], [4.44, 10.0, 5.2], [0.25, 7.85, 4.57], [8.24, 1.93, 10.91], [7.7, 3.84, 9.29], [2.34, 5.26, 11.14], [4.91, 8.03, 1.19], [2.29, 8.02, 0.72], [7.45, 10.59, 10.76], [3.44, 10.32, 2.07], [10.94, 10.35, 5.39], [3.75, 3.23, 10.04], [3.1, 1.45, 0.9], [10.24, 3.15, 9.69], [8.96, 4.64, 0.08], [1.73, 10.38, 11.04], [11.03, 6.22, 9.62], [0.2, 6.21, 1.44], [7.18, 6.94, 2.4], [6.65, 9.73, 7.77], [9.37, 8.1, 0.3], [10.47, 1.32, 6.41], [9.55, 2.98, 4.64], [11.3, 7.52, 7.28], [3.13, 7.9, 3.51], [0.54, 3.6, 0.97], [6.94, 8.09, 11.03], [8.73, 10.88, 6.87], [2.15, 6.48, 8.35], [5.69, 7.64, 4.5], [3.45, 2.53, 7.17], [1.03, 8.43, 9.63], [5.26, 3.02, 5.26], [0.2, 1.1, 0.34], [9.71, 2.48, 1.94], [5.81, 3.69, 7.65]], "Si": [[8.09, 10.19, 3.38], [0.04, 3.23, 8.52], [9.71, 2.7, 6.23], [8.34, 6.24, 5.96], [8.78, 3.39, 10.39], [3.81, 4.72, 10.79], [5.61, 2.35, 3.84], [10.34, 11.05, 6.69], [0.69, 7.13, 8.7], [4.58, 3.55, 6.61], [7.25, 11.19, 7.42], [2.22, 8.87, 10.64], [6.36, 6.4, 3.71], [7.19, 0.81, 10.33], [11.31, 6.83, 5.79], [7.44, 8.32, 7.87], [7.4, 3.86, 7.72], [4.23, 4.44, 2.39], [5.74, 10.95, 5.01], [11.27, 2.21, 1.54]], "Zr": [[5.2, 7.61, 10.01], [0.28, 11.27, 9.83], [1.74, 0.07, 1.69], [10.1, 6.29, 0.06]]}}, "density": {"method": "The volume that VASP's r²SCAN+rVV10 gave after the learned potential's quench.", "known_error": "It was 4% from the measured density (root mean square) in 45 oxide glasses and dense films.", "g_per_cm3": 3.14}, "thermal_conductivity": {"method": "Calculated by the harmonic theory of Allen and Feldman, in r²SCAN+rVV10 without spin, by our plane-wave PAW DFT code. That relaxed the cell's atoms again at its volume, to 0.003 eV/Å, and found its force constants by perturbation theory, at 500 eV and Γ. They were interpolated to 4×4×4 wavevectors, with the long-ranged forces of the Born charges. A mode's diffusivity sums its couplings to the others by the heat flux, and we gave that sum's delta function a Gaussian's standard deviation of 1.3 meV, which is four spacings of the lower half of the modes. The modes have Bose–Einstein statistics, and the structure is frozen at every temperature. Anharmonicity, the long free paths of sound waves, any electrons' heat and a film's interfaces are left out.", "known_error": "It usually reads low, and it failed its check on films. For about 55 bulk oxide glasses at room temperature, it gave a median 0.8 of the measured value, and 0.65 to 1.1 for eight in ten. About a quarter of those were measured as diffusivities, which we multiplied by our own heat capacities. For 19 oxide and nitride films the median was 0.8 too, but that range was 0.5 to 1.6, and it predicted the changes between one laboratory's films no better than assuming none. In–Zn and In–Ga–Zn oxides read 0.45 to 0.75, and no oxide of Hf or Zr could be checked. Other temperatures are nearly unchecked, and the cold values can be much lower still, as Si₃N₄'s was at 100 K.", "at_300_k_w_per_m_k": 0.725, "along_x_y_and_z_at_300_k_w_per_m_k": [0.827, 0.688, 0.661], "by_temperature_w_per_m_k": {"100 K": 0.424, "150 K": 0.55, "200 K": 0.63, "250 K": 0.685, "300 K": 0.725, "400 K": 0.781, "500 K": 0.817, "600 K": 0.84}}, "dielectric_response": {"method": "Perturbation theory in r²SCAN+rVV10 by our DFT code, on a shifted 2×2×2 mesh, with the ions' part from the harmonic modes at Γ. One soft mode can dominate that part in a cell.", "known_error": "These weren't themselves checked against measurements. In 356 oxide cells both constants were a median 2% above those of a method in VASP, whose static constant erred by about 25% against measured oxides. That one was 1.6 to 1.8 times too high for five of nine films with much La or Zr, and only 0.4 to 0.6 of the four highest measured constants, those of Nb₂O₅, SrTa₂O₆, LaLuO₃ and a bismuth borate.", "electronic_dielectric_constant": 2.59, "static_dielectric_constant": 6.22, "mean_born_charges_e": {"Ge": 3.37, "O": -1.73, "Si": 3.35, "Zr": 4.31}}, "run_times": ["r²SCAN+rVV10 relaxation, perturbation theory with a field and Allen–Feldman sums in our DFT code (102 atoms): 576 s on 16 vCPUs (AMD EPYC)."]}